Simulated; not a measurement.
{"formula": "NbIr", "space_group": "P4/mmm", "property": "electric field gradients and quadrupole couplings", "method": {"name": "r²SCAN", "program": "dft", "known_error": "These runs use's own PAW data, which differ from the ground state's."}, "notes": ["The gradients are for atoms at rest. Vzz is the tensor's principal value of largest size. A coupling is the size of eQVzz/h, for the isotope's tabulated quadrupole moment Q (Stone, IAEA, INDC(NDS)-0833, 2021).", "Spin–orbit coupling is left out, which can move the gradients at and beside Ir. In our tests it moved some heavy elements' by next to nothing, and Bi's in Bi₂Se₃ by over half."], "caution": "Some of these results are doubtful; see the notes after them.", "structure": {"cell": {"a": 2.861, "c": 3.869}, "sites": [["Nb", "1a", 0, 0, 0], ["Ir", "1d", 0.5, 0.5, 0.5]], "relaxed_in": "r²SCAN", "starting_structure": "a measured one from the Crystallography Open Database"}, "values": {"sites": {"Nb": {"Vzz_1e21_V_per_m2": -0.82, "asymmetry": 0.0, "isotope": "93Nb", "quadrupole_coupling_size_MHz": 6.35, "highest_NQR_line_MHz": 1.06}, "Ir": {"Vzz_1e21_V_per_m2": 7.12, "asymmetry": 0.0, "Vzz_axis": "along c", "isotope": "191Ir", "quadrupole_coupling_size_MHz": 140, "highest_NQR_line_MHz": 70.2}}}, "ground_state": {"method": "r²SCAN", "program": "dft", "energy_above_hull_meV_per_atom": 0, "magnetic_order": "none"}, "notes_on_the_results": {"notes": ["By Löwdin's projections in the DFT code, Ir's d orbitals hold 7.91 electrons, and dxy + dx²−y² − (dxz + dyz)/2 − dz² is 0.00, with z along the axis of Vzz. These counts move charge from anions to cations, so they compare only between sites with like neighbours, and to about 0.03 electron. A positive imbalance makes Vzz more positive, but uneven p orbitals, which aren't counted, often outweigh it.", "The gradient at Ir is less sure than the known error says.", "At Nb, a coarser mesh of k-points may change the gradient by up to a quarter, or by 0.04 × 10²¹ V/m² where it is small."]}, "run_times": {"this_property": ["r²SCAN single point with electric field gradients (2 atoms, 31,360 k-points): 30 s on 4 vCPUs (Intel Xeon).", "r²SCAN single point with electric field gradients on a coarser k-mesh as a check (2 atoms, 11,760 k-points): 15 s on 4 vCPUs (Intel Xeon).", "r²SCAN single point (2 atoms, 6,760 k-points): 10 s on 4 vCPUs (Intel Xeon).", "Together these used 3.7 vCPU-minutes."]}}